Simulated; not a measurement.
{"material": "Mg₀.₂₅Zn₀.₇₅O/ZnO on Mg₀.₂₅Zn₀.₇₅O(0001)", "family": "junctions of wurtzite nitrides and oxides", "design": {"substrate": "Mg0.25Zn0.75O", "face": "0001", "first": "Mg0.25Zn0.75O", "second": "ZnO"}, "junction": "Mg₀.₂₅Zn₀.₇₅O/ZnO on Mg₀.₂₅Zn₀.₇₅O(0001)", "substrate": "Mg0.25Zn0.75O", "face": "0001", "method": "VASP. Each layer is strained to the substrate's lattice and relaxed in r²SCAN+rVV10. Its band edges are HSE06's, plus the shift that spin–orbit coupling gives the valence edge in r²SCAN. A superlattice of the two, relaxed in r²SCAN, lines them up. An alloy's conduction edge is the centre of its lowest unfolded valley.", "check_against_measurements": {"summary": "Against ten measured wurtzite junctions, all with GaN or ZnO as one side, changes in the barrier for holes were worse than predicting none. That comes from ScAlN on GaN, which missed a second-hand value (Jin et al., 2020, as quoted by Lonergan et al., 2026) by 0.79 eV. Our DFT code gives the same barrier within 0.01, and the cause is unchecked. Scandium was left out of these rules after that was seen. The other nine missed by 0.07 on average, where their measured barriers average only 0.11 and none is over 0.25, so they miss the bar too. Of four barriers for electrons, two came out at about half the measured value, and one at over twice it. Larger barriers are unchecked, and the gaps weren't scored.", "properties": {"barrier for electrons": {"bar": "missed, with only four measured junctions against the six needed, which were 0.18 eV off on barriers that average 0.33", "least_change_taken_as_resolved": "0.35 eV"}, "barrier for holes": {"bar": "missed, with an error in a change of 0.25 eV, or 0.09 without one junction with scandium, where predicting no change has 0.17 and the bar is half of that", "least_change_taken_as_resolved": "0.35 eV"}}, "failed": {"barrier for holes, counting one junction with scandium, which was then left out of the family": "an error in a change of 0.25 eV, against a bar of 0.09 and 0.17 for predicting no change"}}, "limits": "The atoms are at rest and the interfaces abrupt. Each layer is taken as coherent and uniform, whether or not it could be grown so. This method's gaps are mostly too small, by up to about 0.3 eV in cubic III–V compounds, 0.5 in cubic II–VI ones and 0.9 in ZnO, so it can close a narrow gap that is really open. On this polar face the layers' polarisation gives them fields. The barriers are the steps at the interfaces, without those. An alloy's small cell can split its top valence bands without any strain, which lifts its valence edge. The small cell also mixes the valleys, so the conduction edge can lie 0.3 eV above the cell's lowest level, and is then uncertain by about 0.1. The line-up is the mean over two cuts of the alloy's cell, of which the first is shown.", "definition": "A barrier is the step in energy that a carrier meets in passing from the first layer into the second, as the mean of the superlattice's two interfaces. For electrons it is the second layer's conduction edge less the first's, and for holes the first layer's valence edge less the second's.", "barriers_eV": {"HSE06": {"electrons": -0.362, "holes": -0.199}, "HSE06 with spin–orbit coupling": {"electrons": -0.362, "holes": -0.203}}, "alignment_as_calculated": "of type I, with both carriers in the second layer, though its smaller barrier is near enough to zero for the method's error to change the type", "fields_along_0001_in_the_superlattices_layers_MV_per_cm": [0.4, -0.6], "first_layer": {"material": "Mg0.25Zn0.75O", "cell": "one special quasirandom structure of 32 atoms", "unstrained_a_by_Vegards_law_A": 3.23, "mean_strain_in_plane_percent": 0.0, "strain_along_growth_axis_percent": -0.36, "mean_tensile_stress_in_plane_GPa": -0.6, "mean_bond_lengths_A": {"Mg–O": 1.957, "Zn–O": 1.972}, "band_gap_eV": {"HSE06": 3.053, "HSE06 with spin–orbit coupling": 3.037}, "HSE06_valleys_above_conduction_edge_eV": {"Γ": [0.0], "U": [4.53, 4.57, 4.56], "M": [5.15, 5.17, 5.16], "K": [6.23]}, "r2SCAN_splitting_of_top_two_valence_bands_by_strain_and_the_cells_low_symmetry_eV": 0.036, "structure_before_relaxing": {"cell_A": [[6.46, 0.0, 0.0], [-3.23, 5.595, 0.0], [0.0, 0.0, 10.42]], "symbols": ["Mg", "O", "Zn", "O", "Zn", "O", "Zn", "O", "Zn", "O", "Mg", "O", "Zn", "O", "Zn", "O", "Zn", "O", "Zn", "O", "Mg", "O", "Zn", "O", "Zn", "O", "Zn", "O", "Mg", "O", "Zn", "O"], "positions_A": [[0.0, 1.865, 1.302], [0.0, 1.865, 3.256], [1.615, 0.932, 3.908], [1.615, 0.932, 0.651], [0.0, 1.865, 6.512], [0.0, 1.865, 8.466], [1.615, 0.932, 9.118], [1.615, 0.932, 5.861], [-1.615, 4.662, 1.302], [-1.615, 4.662, 3.256], [0.0, 3.73, 3.908], [0.0, 3.73, 0.651], [-1.615, 4.662, 6.512], [-1.615, 4.662, 8.466], [0.0, 3.73, 9.118], [0.0, 3.73, 5.861], [3.23, 1.865, 1.302], [3.23, 1.865, 3.256], [4.845, 0.932, 3.908], [4.845, 0.932, 0.651], [3.23, 1.865, 6.512], [3.23, 1.865, 8.466], [4.845, 0.932, 9.118], [4.845, 0.932, 5.861], [1.615, 4.662, 1.302], [1.615, 4.662, 3.256], [3.23, 3.73, 3.908], [3.23, 3.73, 0.651], [1.615, 4.662, 6.512], [1.615, 4.662, 8.466], [3.23, 3.73, 9.118], [3.23, 3.73, 5.861]]}, "structure_after_relaxing": {"cell_A": [[6.46, 0.0, 0.0], [-3.23, 5.595, 0.0], [0.0, 0.0, 10.383]], "symbols": ["Mg", "O", "Zn", "O", "Zn", "O", "Zn", "O", "Zn", "O", "Mg", "O", "Zn", "O", "Zn", "O", "Zn", "O", "Zn", "O", "Mg", "O", "Zn", "O", "Zn", "O", "Zn", "O", "Mg", "O", "Zn", "O"], "positions_A": [[0.001, 1.862, 1.269], [0.0, 1.882, 3.233], [1.591, 0.932, 3.885], [1.611, 0.938, 0.662], [-0.012, 1.869, 6.48], [-0.001, 1.865, 8.466], [1.628, 0.927, 9.069], [1.614, 0.934, 5.863], [-1.612, 4.671, 1.28], [-1.606, 4.663, 3.259], [-0.003, 3.728, 3.874], [0.004, 3.725, 0.678], [-1.62, 4.65, 6.467], [-1.614, 4.654, 8.451], [0.01, 3.74, 9.082], [0.01, 3.734, 5.839], [3.23, 1.852, 1.295], [3.228, 1.864, 3.276], [4.867, 0.941, 3.886], [4.851, 0.937, 0.667], [3.231, 1.866, 6.455], [3.231, 1.862, 8.423], [4.833, 0.923, 9.075], [4.837, 0.928, 5.863], [1.616, 4.672, 1.291], [1.607, 4.664, 3.273], [3.236, 3.745, 3.879], [3.23, 3.725, 0.671], [1.617, 4.663, 6.463], [1.62, 4.658, 8.43], [3.227, 3.718, 9.078], [3.219, 3.723, 5.859]]}}, "second_layer": {"material": "ZnO", "cell": "four atoms", "unstrained_a_by_Vegards_law_A": 3.228, "mean_strain_in_plane_percent": 0.06, "strain_along_growth_axis_percent": -0.09, "mean_tensile_stress_in_plane_GPa": 0.0, "mean_bond_lengths_A": {"Zn–O": 1.97}, "band_gap_eV": {"HSE06": 2.492, "HSE06 with spin–orbit coupling": 2.472}, "HSE06_valleys_above_conduction_edge_eV": {"Γ": [0.0], "U": [4.82, 4.82, 4.82], "M": [5.34, 5.34, 5.34], "K": [6.87]}, "r2SCAN_splitting_of_top_two_valence_bands_eV": 0.036, "structure_before_relaxing": {"cell_A": [[3.23, 0.0, 0.0], [-1.615, 2.797, 0.0], [0.0, 0.0, 5.212]], "symbols": ["Zn", "O", "Zn", "O"], "positions_A": [[0.0, 1.865, 1.303], [0.0, 1.865, 3.258], [1.615, 0.932, 3.909], [1.615, 0.932, 0.652]]}, "structure_after_relaxing": {"cell_A": [[3.23, 0.0, 0.0], [-1.615, 2.797, 0.0], [0.0, 0.0, 5.209]], "symbols": ["Zn", "O", "Zn", "O"], "positions_A": [[0.0, 1.865, 1.291], [-0.0, 1.865, 3.267], [1.615, 0.932, 3.896], [1.615, 0.932, 0.662]]}}, "superlattice_before_relaxing": {"cell_A": [[6.46, 0.0, 0.0], [-3.23, 5.595, 0.0], [0.0, 0.0, 31.202]], "symbols": ["Mg", "O", "Zn", "O", "Zn", "O", "Zn", "O", "Zn", "O", "Mg", "O", "Zn", "O", "Zn", "O", "Zn", "O", "Zn", "O", "Mg", "O", "Zn", "O", "Zn", "O", "Zn", "O", "Mg", "O", "Zn", "O", "Mg", "O", "Zn", "O", "Zn", "O", "Mg", "O", "Zn", "O", "Zn", "O", "Zn", "O", "Zn", "O", "Zn", "O", "Zn", "O", "Zn", "O", "Zn", "O", "Zn", "O", "Zn", "O", "Zn", "O", "Zn", "O", "Zn", "O", "Zn", "O", "Zn", "O", "Zn", "O", "Zn", "O", "Zn", "O", "Zn", "O", "Zn", "O", "Zn", "O", "Zn", "O", "Zn", "O", "Zn", "O", "Zn", "O", "Zn", "O", "Zn", "O", "Zn", "O"], "positions_A": [[0.001, 1.862, 1.269], [0.0, 1.882, 3.233], [1.591, 0.932, 3.885], [1.611, 0.938, 0.662], [-0.012, 1.869, 6.48], [-0.001, 1.865, 8.466], [1.628, 0.927, 9.069], [1.614, 0.934, 5.863], [-1.612, 4.671, 1.28], [-1.606, 4.663, 3.259], [-0.003, 3.728, 3.874], [0.004, 3.725, 0.678], [-1.62, 4.65, 6.467], [-1.614, 4.654, 8.451], [0.01, 3.74, 9.082], [0.01, 3.734, 5.839], [3.23, 1.852, 1.295], [3.228, 1.864, 3.276], [4.867, 0.941, 3.886], [4.851, 0.937, 0.667], [3.231, 1.866, 6.455], [3.231, 1.862, 8.423], [4.833, 0.923, 9.075], [4.837, 0.928, 5.863], [1.616, 4.672, 1.291], [1.607, 4.664, 3.273], [3.236, 3.745, 3.879], [3.23, 3.725, 0.671], [1.617, 4.663, 6.463], [1.62, 4.658, 8.43], [3.227, 3.718, 9.078], [3.219, 3.723, 5.859], [0.001, 1.862, 11.652], [0.0, 1.882, 13.616], [1.591, 0.932, 14.267], [1.611, 0.938, 11.045], [-1.612, 4.671, 11.663], [-1.606, 4.663, 13.642], [-0.003, 3.728, 14.257], [0.004, 3.725, 11.061], [3.23, 1.852, 11.678], [3.228, 1.864, 13.659], [4.867, 0.941, 14.269], [4.851, 0.937, 11.049], [1.616, 4.672, 11.674], [1.607, 4.664, 13.656], [3.236, 3.745, 14.262], [3.23, 3.725, 11.054], [0.0, 1.865, 16.865], [-0.0, 1.865, 18.841], [1.615, 0.932, 19.47], [1.615, 0.932, 16.237], [0.0, 1.865, 22.075], [-0.0, 1.865, 24.05], [1.615, 0.932, 24.679], [1.615, 0.932, 21.446], [0.0, 1.865, 27.284], [-0.0, 1.865, 29.26], [1.615, 0.932, 29.888], [1.615, 0.932, 26.655], [-1.615, 4.662, 16.865], [-1.615, 4.662, 18.841], [-0.0, 3.73, 19.47], [0.0, 3.73, 16.237], [-1.615, 4.662, 22.075], [-1.615, 4.662, 24.05], [-0.0, 3.73, 24.679], [0.0, 3.73, 21.446], [-1.615, 4.662, 27.284], [-1.615, 4.662, 29.26], [-0.0, 3.73, 29.888], [0.0, 3.73, 26.655], [3.23, 1.865, 16.865], [3.23, 1.865, 18.841], [4.845, 0.932, 19.47], [4.845, 0.932, 16.237], [3.23, 1.865, 22.075], [3.23, 1.865, 24.05], [4.845, 0.932, 24.679], [4.845, 0.932, 21.446], [3.23, 1.865, 27.284], [3.23, 1.865, 29.26], [4.845, 0.932, 29.888], [4.845, 0.932, 26.655], [1.615, 4.662, 16.865], [1.615, 4.662, 18.841], [3.23, 3.73, 19.47], [3.23, 3.73, 16.237], [1.615, 4.662, 22.075], [1.615, 4.662, 24.05], [3.23, 3.73, 24.679], [3.23, 3.73, 21.446], [1.615, 4.662, 27.284], [1.615, 4.662, 29.26], [3.23, 3.73, 29.888], [3.23, 3.73, 26.655]]}, "superlattice_after_relaxing": {"cell_A": [[6.46, 0.0, 0.0], [-3.23, 5.595, 0.0], [0.0, 0.0, 31.202]], "symbols": ["Mg", "O", "Zn", "O", "Zn", "O", "Zn", "O", "Zn", "O", "Mg", "O", "Zn", "O", "Zn", "O", "Zn", "O", "Zn", "O", "Mg", "O", "Zn", "O", "Zn", "O", "Zn", "O", "Mg", "O", "Zn", "O", "Mg", "O", "Zn", "O", "Zn", "O", "Mg", "O", "Zn", "O", "Zn", "O", "Zn", "O", "Zn", "O", "Zn", "O", "Zn", "O", "Zn", "O", "Zn", "O", "Zn", "O", "Zn", "O", "Zn", "O", "Zn", "O", "Zn", "O", "Zn", "O", "Zn", "O", "Zn", "O", "Zn", "O", "Zn", "O", "Zn", "O", "Zn", "O", "Zn", "O", "Zn", "O", "Zn", "O", "Zn", "O", "Zn", "O", "Zn", "O", "Zn", "O", "Zn", "O"], "positions_A": [[-0.003, 1.852, 1.274], [-0.005, 1.881, 3.231], [1.588, 0.929, 3.882], [1.602, 0.932, 0.66], [-0.01, 1.871, 6.475], [0.0, 1.865, 8.459], [1.629, 0.928, 9.065], [1.619, 0.937, 5.86], [-1.615, 4.663, 1.28], [-1.61, 4.657, 3.258], [-0.011, 3.724, 3.876], [-0.002, 3.71, 0.672], [-1.618, 4.649, 6.462], [-1.614, 4.655, 8.444], [0.009, 3.739, 9.08], [0.016, 3.738, 5.834], [3.226, 1.848, 1.287], [3.224, 1.861, 3.269], [4.861, 0.935, 3.884], [4.85, 0.932, 0.661], [3.234, 1.868, 6.451], [3.232, 1.864, 8.414], [4.833, 0.926, 9.072], [4.836, 0.927, 5.861], [1.608, 4.664, 1.286], [1.595, 4.657, 3.268], [3.228, 3.742, 3.878], [3.225, 3.722, 0.664], [1.621, 4.666, 6.464], [1.617, 4.661, 8.425], [3.226, 3.722, 9.074], [3.216, 3.723, 5.857], [0.004, 1.86, 11.654], [0.003, 1.893, 13.615], [1.601, 0.943, 14.261], [1.61, 0.94, 11.041], [-1.607, 4.672, 11.665], [-1.598, 4.667, 13.644], [0.004, 3.738, 14.263], [0.006, 3.719, 11.058], [3.233, 1.855, 11.67], [3.233, 1.873, 13.647], [4.865, 0.944, 14.261], [4.857, 0.94, 11.045], [1.617, 4.672, 11.67], [1.607, 4.668, 13.648], [3.235, 3.75, 14.258], [3.234, 3.729, 11.047], [0.003, 1.878, 16.876], [0.002, 1.869, 18.851], [1.618, 0.935, 19.475], [1.614, 0.939, 16.24], [0.001, 1.865, 22.079], [0.0, 1.863, 24.056], [1.615, 0.931, 24.682], [1.617, 0.932, 21.452], [-0.001, 1.862, 27.29], [-0.002, 1.861, 29.27], [1.619, 0.925, 29.887], [1.613, 0.929, 26.659], [-1.607, 4.666, 16.871], [-1.613, 4.665, 18.847], [0.002, 3.734, 19.477], [0.002, 3.735, 16.223], [-1.614, 4.662, 22.079], [-1.615, 4.661, 24.056], [-0.0, 3.728, 24.682], [0.002, 3.73, 21.454], [-1.616, 4.658, 27.284], [-1.617, 4.655, 29.261], [-0.002, 3.731, 29.894], [-0.001, 3.726, 26.659], [3.232, 1.871, 16.864], [3.232, 1.868, 18.843], [4.846, 0.935, 19.475], [4.851, 0.939, 16.241], [3.231, 1.865, 22.08], [3.23, 1.863, 24.057], [4.845, 0.931, 24.682], [4.846, 0.933, 21.452], [3.229, 1.862, 27.282], [3.228, 1.861, 29.257], [4.836, 0.924, 29.888], [4.845, 0.93, 26.659], [1.612, 4.665, 16.869], [1.616, 4.665, 18.846], [3.231, 3.732, 19.474], [3.233, 3.738, 16.24], [1.617, 4.662, 22.08], [1.615, 4.661, 24.056], [3.23, 3.728, 24.681], [3.231, 3.73, 21.452], [1.614, 4.658, 27.283], [1.613, 4.656, 29.26], [3.227, 3.724, 29.889], [3.229, 3.727, 26.657]]}, "run_times": ["r²SCAN+rVV10 relaxation of a strained layer in VASP, 2 runs (4 to 32 atoms): 112 to 2,422 s each on 16 vCPUs (AMD EPYC).", "r²SCAN and HSE06 levels of a strained layer in VASP, 2 runs (4 to 32 atoms): 494 to 4,383 s each on 16 vCPUs (AMD EPYC).", "r²SCAN levels of a strained layer, without and with spin–orbit coupling, in VASP, 2 runs (4 to 32 atoms): 89 to 1,110 s each on 16 vCPUs (AMD EPYC, Intel Xeon).", "r²SCAN relaxation of the superlattice in VASP, 2 runs (96 atoms): 1,954 to 3,585 s each on 60 vCPUs (AMD EPYC)."]}